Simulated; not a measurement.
{"formula": "CaAu11In", "space_group": "C2/m", "property": "Bader charges", "method": {"name": "r²SCAN, with Bader's analysis of the density", "program": "our DFT code", "known_error": "In our tests on over 100 crystals, our DFT code's and VASP's mean charges of an element differed by 0.01 e in the median, and by about 0.3 e at most, in perchlorates, where our DFT code's match a calculation with all the electrons."}, "notes": ["Sites are numbered by element in the order of the structure's list, and are given only where an element's atoms differ by 0.05 e or more.", "A Bader charge is not an oxidation state: in a salt it's usually smaller, and in an alloy it also counts how the atoms share the space.", "Our own script averages the atoms' charges, and gives any maximum of the density on a bond between two like atoms of a non-metal or metalloid to those atoms.", "Electrons between the atoms, as in an electride, count as an atom's unless the density has a maximum there.", "The values leave out spin–orbit coupling."], "structure": {"cell": {"a": 5.613, "b": 12.898, "c": 7.47, "beta": 110.8}, "sites": [["Ca", "2a", 0, 0, 0], ["Au", "2c", 0, 0, 0.5], ["Au", "4e", 0.25, 0.25, 0], ["Au", "8j", 0.0989, 0.3926, 0.2141], ["Au", "8j", 0.1599, 0.1753, 0.34], ["In", "2d", 0, 0.5, 0.5]], "relaxed_in": "r²SCAN", "starting_structure": "a calculated one from the Alexandria database"}, "values": {"mean_charges_e": {"Ca": 1.54, "Au": -0.22, "In": 0.92}, "charges_of_unlike_sites_e": {"Au1": -0.26, "Au2": -0.13, "Au3": -0.26, "Au4": -0.22}, "mean_basin_volumes_Å3": {"Ca": 14.4, "Au": 20.3, "In": 15.1}}, "ground_state": {"method": "r²SCAN", "program": "our DFT code", "energy_above_hull_meV_per_atom": 35, "magnetic_order": "none"}, "run_times": {"this_property": ["Our DFT code, r²SCAN single point with Bader charges (13 atoms, 384 k-points): 38 s on 16 vCPUs (Intel Xeon)."]}}